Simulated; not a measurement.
{"step": "Ru(C2H5)Cp(CO)2* + O* → Ru(cyclo[CCHCHCHCH])(C2H5)(CO)2* + OH*", "covered_by": "O*, 8 in the cell, or 5.0 a nm²", "abbreviations": {"Cp": "cyclopentadienyl, C5H5"}, "face": "Ru(0001)", "about": "Part of a network of reactions for the thermal atomic layer deposition of Ru on itself. The slab was cut from the crystal at rev-vdW-DF2's lattice (a = 2.711, c = 4.276 Å), and is 6.4 Å thick, with its lowest 50% of atoms held. In rev-vdW-DF2's tests of this slab with Cl, CO and an adatom, a finer k-mesh than the energies' moved an energy of adsorption by up to 0.01 eV (0.5%), a wider cell (where the site was the same) by 0.01 eV (0.6%), and more held layers by 0.07 eV (3.3%), where the percentages are of those energies' mean size.", "method": "Plane-wave PAW DFT in our DFT code. rev-vdW-DF2 made the structures and vibrations, from starts that learned potentials proposed, and r²SCAN+rVV10, optB88-vdW and RPBE are single points on those structures. optB88-vdW is close kin to rev-vdW-DF2, so their agreement shows little. RPBE has no dispersion, so it binds large fragments too weakly, to the slab and to each other. A star marks what is adsorbed. Energies are electronic, with no zero-point energy unless they say so. PET-MAD ran with D3 dispersion. The slab is Ru100, with its lowest 50 atoms held, in a cell of 1.59 nm² by 25 Å, with a dipole correction. Its k-mesh is 2×2 shifted for structures and 3×3 shifted for energies, which are extrapolated from a Gaussian smearing of 0.2 eV. Each energy had a search for lower electronic states. rev-vdW-DF2's also tested for a magnet, and the other methods have spin only where it found one. In a bond or a structure the slab's atoms are marked (s) and the layer's (l), and z is from the slab's highest atom under the layer alone. Atoms count as bonded within 1.22 times the sum of their covalent radii plus 0.1 Å, and hollows of different stacking aren't told apart. Wavenumbers are with the slab held still, so by the reduced mass the stretch of a bond to one of its atoms is too low, by up to about half where that atom is much the lighter. The layer is held still too, so the stretch of a heavy atom's bond to one of its light atoms can be several times too low. The layer's copies are spectators, and whatever the equation names is added to them. Every structure has that same count, which stay whole on the slab but are arranged anew, and its energy is taken against the layer alone, as its own search arranged it, which needn't be the lowest way. What is added can squeeze the spectators into the rest of a small cell, which can cost more than on a wide face at this coverage. Only a metal atom that is added, bare or in a complex, may bond to spectators, and not if one of its ligands is their like. Any other bond to one counts as another species, and so as another step. Whether such a layer would form, or last at a process's temperature, isn't tested here. Each reactant and product is at its lowest found, in a cell of its own with the whole layer. But Ru(C2H5)Cp(CO)2* was sought by landing the free molecule, so a lower form may lie behind a barrier. A path may pass through such a form, and the values still count from the given one.", "the_layer_alone_in_rev-vdW-DF2": {"copies_by_their_bonds": {"O to 3 Ru": 8}}, "search": "The learned potential PET-MAD began 18 scans and 40 guesses with the bonds half made, tried tops in 64 further arrangements of the spectators, and refined the lowest. DFT tried 2 of its lowest paths, and a lower one may exist. Moves between sites, of the spectators too, are taken to be faster than the step.", "known_errors": ["Against 15 barriers of small molecules on Ru, Rh, Ir and NiAl, derived from measurements (three are those of functionals that match molecular beams, one of them RPBE), the mean absolute error was 0.41 eV (46% of the mean size) in rev-vdW-DF2, 0.50 (55%) in r²SCAN+rVV10, 0.35 (39%) in optB88-vdW and 0.16 (18%) in RPBE. On average rev-vdW-DF2 put the 7 from the gas 0.56 eV (77%) too low, the 5 splittings on the surface 0.29 eV (31%) too low and the 3 recombinations 0.28 eV (22%) too high. In rev-vdW-DF2, 29 differences between them of over 0.2 eV (0.87 on average) were 58% off, and 86% had the right sign. So rev-vdW-DF2 missed our pass mark (0.2 eV and 25%, with differences under 50% off and 85% right in sign). RPBE met it. Trends between faces are barely tested. No measured case had a halogen, a precursor or a large ligand, or was on Mo or a silicide.", "In all 26 whole reactions that were checked against tabulated enthalpies (of metal halides, carbonyls and RuO₄), all four methods put the way from the gaseous precursor to the film too far uphill, by a mean 1.6 to 1.9 eV a molecule (47% to 57% of the mean size). Their spread doesn't show this error, and how it's shared among the steps is unknown.", "That check is of clean faces. Among spectators only two values were checked, water's binding among O on Ru and CO's barrier to burning among O on Rh (with 0.44 of a layer, against the measured 0.5), and the mean absolute error was 0.18 eV (20% of the mean size) in rev-vdW-DF2, 0.33 (37%) in r²SCAN+rVV10, 0.18 (21%) in optB88-vdW and 0.27 (30%) in RPBE. These are too few for a pass.", "A lower arrangement may exist. A fragment that is no step's reactant has seldom had such a start.", "Of 161 random states and tops on covered faces, a search twice as long from another seed found one lower by over 0.1 eV for 29 (18%), by 1.12 eV at most, and only a higher one for 25. It found one for 1 of the 2 that had none.", "In 14 random cases with no spin in the narrower cells, VASP's r²SCAN+rVV10 gave the saddles' heights over their two ends within 0.008 eV of this program's on average (1.0% of their mean size), and 0.04 eV at worst."], "outcome": "The top is a saddle that was converged on DFT's forces, with a negative curvature along its mode. DFT relaxations from its two sides gave the structures before and after it. Those could stop at 0.05 eV/Å, so either may be a shelf and no true minimum.", "top_above_the_reactants_eV": {"covered": {"rev-vdW-DF2": 0.94, "r²SCAN+rVV10": 1.03, "optB88-vdW": 1.04, "RPBE": 1.1, "range": "0.16 eV, 16% of their mean size (0.10 eV without RPBE)"}, "clean": {"rev-vdW-DF2": 1.16, "r²SCAN+rVV10": 1.24, "optB88-vdW": 1.21, "RPBE": 1.38}}, "rise_of_the_top_from_the_clean_face_eV": {"rev-vdW-DF2": 0.89, "r²SCAN+rVV10": 1.02, "optB88-vdW": 0.89, "RPBE": 0.95, "range": "0.13 eV, 14% of their mean size (0.13 eV without RPBE)", "signs": "agree"}, "rates": {"about": "By transition-state theory, at kT/h over the highest in free energy of the top and the two sides, with no tunnelling, diffusion or count of equivalent paths. Where two fragments meet, a constant is per site, and is to be multiplied by both coverages. The adsorbate's atoms vibrate harmonically on a rigid slab, with imaginary modes and those under 50 cm⁻¹ raised to that, which understates the entropy of what is loosely bound. They leave out the layer's own vibrations and the entropy of its arrangements. The products apart have no energy here, so no rise to them is counted.", "°C": [200, 300, 400], "forward": {"rev-vdW-DF2_zero_point_change_to_the_top_eV": -0.17, "rev-vdW-DF2_prefactor_over_the_top_at_300_°C_per_s": "1.6e+12", "log10_rate_constant_per_s": {"rev-vdW-DF2": [3.9, 5.4, 6.5], "r²SCAN+rVV10": [3.0, 4.6, 5.8], "optB88-vdW": [2.9, 4.5, 5.7], "RPBE": [2.3, 4.1, 5.3], "range": [1.6, 1.3, 1.2], "range_without_RPBE": [1.0, 0.9, 0.8]}}}, "in_rev-vdW-DF2": {"apart": {"Ru(C2H5)Cp(CO)2*": "Ru to 3 Ru; C to 3 Ru; O to 1 Ru; C to 1 Ru", "O*": "O to 3 Ru"}, "along_the_path": {"before": {"eV_against_the_top_on_the_structures_mesh": -0.89, "parting_C17–H18_Å": 1.1, "forming_H18–O23_Å": 2.56, "bonded": "Ru to 3 Ru; C to 3 Ru (×2); O to 1 Ru (×2); O to 3 Ru"}, "top": {"eV_against_the_top_on_the_structures_mesh": 0.0, "parting_C17–H18_Å": 1.31, "forming_H18–O23_Å": 1.35, "bonded": "Ru to 3 Ru; C to 1 Ru; C to 3 Ru (×2); O to 1 Ru (×2); O to 2 Ru"}, "after": {"eV_against_the_top_on_the_structures_mesh": -0.78, "parting_C17–H18_Å": 2.21, "forming_H18–O23_Å": 0.98, "bonded": "Ru to 3 Ru; C to 1 Ru; C to 3 Ru (×2); O to 1 Ru (×2); O to 2 Ru"}}, "at_the_top": {"bonds_to_the_slab_Å": {"Ru1–Ru(s)": [2.74, 2.76, 3.0], "C17–Ru(s)": [2.29], "C19–Ru(s)": [2.12, 2.32, 2.38], "O20–Ru(s)": [2.19], "C21–Ru(s)": [2.09, 2.32, 2.34], "O22–Ru(s)": [2.18], "O23–Ru(s)": [2.05, 2.05]}, "own_bonds_Å": {"Ru1–C2": 2.21, "C2–C5": 1.52, "Ru1–C9": 2.35, "Ru1–C11": 2.25, "C9–C11": 1.42, "Ru1–C13": 2.25, "C11–C13": 1.45, "Ru1–C15": 2.36, "C13–C15": 1.41, "Ru1–C17": 2.46, "C9–C17": 1.46, "C15–C17": 1.45, "C17–H18": 1.31, "Ru1–C19": 1.99, "C19–O20": 1.24, "Ru1–C21": 2.01, "C21–O22": 1.24}, "bader_charge_e": -1.39, "bader_charges_e": {"Ru1": 0.71, "C2": -0.11, "C5": 0.03, "C9": -0.09, "C11": -0.1, "C13": -0.1, "C15": -0.09, "C17": -0.32, "C19": 0.46, "O20": -1.06, "C21": 0.44, "O22": -1.06, "O23": -0.89}, "work_function_eV": {"the_layer_alone": 5.69, "with_it": 4.95}, "wavenumbers_cm-1": "1292i 66 72 81 108 125 143 146 155 174 187 229 243 259 272 289 299 302 318 333 350 374 402 410 417 442 464 538 558 565 584 702 814 816 826 834 890 904 940 974 981 1017 1024 1031 1069 1080 1109 1182 1213 1236 1275 1341 1356 1387 1396 1429 1443 1447 1452 1469 2922 2976 2989 3018 3058 3108 3116 3143 3172", "to_the_nearest_spectators_Å": ["H4–O(l) 2.23", "H16–O(l) 2.60", "H10–O(l) 2.64"], "structure_Å": "Ru1 0.00 0.00 2.28; C2 -1.52 0.76 3.69; H3 -1.97 -0.16 4.09; H4 -2.27 1.26 3.07; C5 -1.07 1.69 4.81; H6 -0.48 2.53 4.44; H7 -1.98 2.12 5.28; H8 -0.52 1.17 5.60; C9 1.09 -1.97 2.96; H10 0.72 -2.97 2.73; C11 0.67 -1.18 4.06; H12 -0.04 -1.48 4.83; C13 1.42 0.05 4.02; H14 1.39 0.85 4.75; C15 2.28 0.00 2.90; H16 2.99 0.78 2.62; C17 2.11 -1.26 2.20; H18 3.20 -1.91 1.85; C19 -0.17 1.86 1.60; O20 -0.31 3.01 2.04; C21 -1.69 -0.82 1.56; O22 -2.75 -1.28 2.02; O23 4.32 -2.54 1.47; Ru(s) -1.79 1.00 0.09; Ru(s) -0.51 -1.38 -0.06; Ru(s) 0.91 1.09 -0.06; Ru(s) 2.16 -1.28 -0.09; Ru(s) -0.49 3.41 -0.11; Ru(s) -3.21 -1.34 -0.12; Ru(s) 3.56 -3.59 -0.11; Ru(s) 4.85 -1.36 -0.11; O(l) -3.29 1.77 1.16; O(l) 4.94 1.70 1.17; O(l) 0.89 -5.11 1.19"}}, "notes": ["Some of the clean face's values are from a cell of another width."], "run_times": ["a search for a fragment's layers with the learned potential PET-MAD (137 atoms): 3,325 s on 16 vCPUs (AMD EPYC).", "anneals by molecular dynamics, and relaxations with a learned potential, and not DFT (108 atoms): 91 s on one shared H100.", "relaxations with a learned potential, and not DFT (108 atoms): 1 s on one shared H100.", "rev-vdW-DF2 relaxation of a slab in our DFT code, 4 runs (108 atoms): 76 to 169 s each on 16 vCPUs (AMD EPYC).", "rev-vdW-DF2 single point on a slab in our DFT code, with a search for lower electronic states, 3 runs (108 atoms): 48 to 730 s each on 16 vCPUs (AMD EPYC).", "a search for a fragment's poses with the learned potential PET-MAD (122 atoms): 853 s on 16 vCPUs (AMD EPYC).", "a search for a step's saddles with the learned potential PET-MAD, 2 runs (123 to 131 atoms): 956 to 3,161 s each on 16 vCPUs (AMD EPYC, Intel Xeon).", "a search for a fragment's poses among spectators with the learned potential PET-MAD (130 atoms): 1,267 s on 16 vCPUs (AMD EPYC).", "rev-vdW-DF2 search for a saddle and its ends in our DFT code, with the learned potential PET-MAD choosing the steps (131 atoms): 3,265 s on 16 vCPUs (Intel Xeon).", "r²SCAN+rVV10 single point on a slab in our DFT code, with a search for lower electronic states, 2 runs (108 to 131 atoms): 403 to 987 s each on 16 vCPUs (AMD EPYC, Intel Xeon).", "optB88-vdW single point on a slab in our DFT code, with a search for lower electronic states, 2 runs (108 to 131 atoms): 111 to 180 s each on 16 vCPUs (AMD EPYC).", "RPBE single point on a slab in our DFT code, with a search for lower electronic states, 2 runs (108 to 131 atoms): 74 to 101 s each on 16 vCPUs (AMD EPYC).", "a run of our DFT code that needed more memory (131 atoms): 1,210 s on 16 vCPUs (AMD EPYC).", "rev-vdW-DF2 single point on a slab in our DFT code, with a search for lower electronic states (131 atoms): 587 s on 32 vCPUs (AMD EPYC).", "rev-vdW-DF2 force constants of an adsorbate by finite differences in our DFT code, 4 runs (131 atoms): 1,347 to 3,827 s each on 16 vCPUs (AMD EPYC, Intel Xeon)."]}